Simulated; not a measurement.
{"formula": "MgThSe3", "space_group": "Cmcm", "property": "electric field gradients and quadrupole couplings", "method": {"name": "r²SCAN", "program": "dft", "known_error": "In our tests on 74 crystals, 83 quadrupole couplings of various elements lay typically 10% from the measured ones, and within 25% four times in five, though small ones can be far off."}, "notes": ["The gradients are for atoms at rest. Vzz is the tensor's principal value of largest size. A coupling is the size of eQVzz/h, for the isotope's tabulated quadrupole moment Q (Stone, IAEA, INDC(NDS)-0833, 2021). A site's number counts its element's sites in the structure's order.", "Spin–orbit coupling is left out, which can move the gradients at and beside Th. In our tests it moved some heavy elements' by next to nothing, and Bi's in Bi₂Se₃ by over half.", "We haven't compared a gradient at Th with measurement, so the known error doesn't cover it.", "The remaining notes are on the crystal's structure and ground state.", "The gap in r²SCAN is typically 20 to 30% too narrow, by our tests."], "values": {"sites": {"Mg": {"Vzz_1e21_V_per_m2": -1.66, "asymmetry": 0.04, "Vzz_axis": "towards a neighbouring Se", "isotope": "25Mg", "quadrupole_coupling_size_MHz": 7.99, "highest_NQR_line_MHz": 2.4}, "Th": {"Vzz_1e21_V_per_m2": -17.6, "asymmetry": 0.38, "isotope": "229Th", "quadrupole_coupling_size_MHz": 1321, "highest_NQR_line_MHz": 386}, "Se1": {"Vzz_1e21_V_per_m2": 4.18, "asymmetry": 0.25}, "Se2": {"Vzz_1e21_V_per_m2": -4.16, "asymmetry": 0.31}}}, "structure": {"cell": {"a": 4.053, "b": 12.912, "c": 9.37}, "sites": [["Mg", "4a", 0, 0, 0], ["Th", "4c", 0, 0.2515, 0.25], ["Se", "4c", 0, 0.916, 0.25], ["Se", "8f", 0, 0.3554, 0.5598]], "relaxed_in": "r²SCAN", "starting_structure": "a guess, made by putting other elements into another crystal's structure, and relaxing or resizing it with learned potentials"}, "ground_state": {"method": "r²SCAN", "program": "dft", "energy_above_hull_meV_per_atom": 10, "magnetic_order": "none"}, "notes_on_the_results": {"notes": ["Among the atoms of Mg, Vzz lies along 2 different directions."]}, "run_times": {"this_property": ["r²SCAN single point with electric field gradients (10 atoms, 162 k-points): 25 s on 4 vCPUs (Intel Xeon)."]}}